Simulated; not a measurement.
{"formula": "CsAg2HfF8", "space_group": "C2/m", "property": "Bader charges", "method": {"name": "r²SCAN, with Bader's analysis of the density", "program": "our DFT code", "known_error": "In our tests on over 100 crystals, our DFT code's and VASP's mean charges of an element differed by 0.01 e in the median, and by about 0.3 e at most, in perchlorates, where our DFT code's match a calculation with all the electrons."}, "notes": ["Sites are numbered by element in the order of the structure's list, and are given only where an element's atoms differ by 0.05 e or more.", "A Bader charge is not an oxidation state: in a salt it's usually smaller, and in an alloy it also counts how the atoms share the space.", "Our own script averages the atoms' charges, and gives any maximum of the density on a bond between two like atoms of a non-metal or metalloid to those atoms.", "The values leave out spin–orbit coupling.", "The remaining notes are on the crystal's structure and ground state.", "r²SCAN can choose the wrong magnetic order, or give one to a crystal that really has none."], "caution": "The crystal's structure or ground state is in some doubt; see the notes after the results.", "structure": {"cell": {"a": 8.49, "b": 6.745, "c": 8.378, "beta": 109.53}, "sites": [["Cs", "2a", 0, 0, 0], ["Ag", "4i", 0.4496, 0, 0.7774], ["Hf", "2c", 0, 0, 0.5], ["F", "4i", 0.2456, 0, 0.5318], ["F", "4i", 0.3459, 0, 0.9891], ["F", "8j", 0.041, 0.2054, 0.6816]], "relaxed_in": "r²SCAN", "starting_structure": "a calculated one from the Alexandria database"}, "values": {"mean_charges_e": {"Cs": 0.94, "Ag": 1.03, "Hf": 2.91, "F": -0.74}, "charges_of_unlike_sites_e": {"F1": -0.74, "F2": -0.69, "F3": -0.77}, "mean_basin_volumes_Å3": {"Cs": 36.4, "Ag": 19.6, "Hf": 9.8, "F": 16.7}}, "ground_state": {"method": "r²SCAN", "program": "our DFT code", "energy_above_hull_meV_per_atom": 89, "magnetic_order": "ferromagnetic", "kind_of_order_is_decided_in_this_method": false}, "notes_on_the_results": {"notes": ["The basins leave out 3% of the cell, where the density is under 0.001 electrons per bohr³.", "The remaining notes are on the crystal's structure and ground state.", "The magnetic order is undecided, since the lowest states are too close to rank with confidence.", "The gap depends on the order: in r²SCAN and on the same k-points, another state, with opposed spins and no net moment, has a gap that is 0.12 eV wider.", "In r²SCAN, a gap as narrow as this crystal's is often half the real one, or less."]}, "run_times": {"this_property": ["Our DFT code, r²SCAN single point with Bader charges (12 atoms, 192 k-points, spin-polarised): 32 s on 16 vCPUs (Intel Xeon)."]}}